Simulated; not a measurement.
{"material": "amorphous Al₀.₇Ti₀.₃O₁.₆₅ on monolayer WSe₂", "family": "amorphous insulators on monolayer channels", "design": {"channel": "WSe2", "host": "Al", "guest": "Ti", "share": 0.3, "nitrogen": 0}, "what": "band alignment of amorphous Al₀.₇Ti₀.₃O₁.₆₅ and monolayer WSe₂, as the mean of 16 stacks", "method": "A stack is periodic, with one perfect trigonal prismatic sheet of 12 formula units between the two faces of a film of the insulator. The film was melted and quenched alone by the learned potential PET-MAD, with every mass set to 25 u, and four hydrogens on each face, which extra anions balance (two H₂O in an oxide). Restraints kept it within 21 Å, the anions apart, and each hydrogen on an anion near its face. That potential, with D3's dispersion, laid the sheet on the film and set the stack's height. Then r²SCAN+rVV10 relaxed its atoms for up to about eight steps at Γ, and r²SCAN at one other k-point lined up the sheet and the film's middle by the potentials at their atoms. The insulator's edges are medians over 6 cells of the glass alone, which PET-MAD quenched and r²SCAN relaxed. They are from PBE0 with 1/ε∞ of exact exchange, in one snapshot of PET-MAD's zero-point and 300 K vibrations. The sheet is cut from the 2H crystal, as r²SCAN+rVV10 relaxes that. Its edges are the free sheet's in HSE06, each moved as spin–orbit coupling moves r²SCAN's. The code is our DFT code, but for the crystal, the spin–orbit shifts and the glass's ε∞, which are VASP's. The optical permittivity is from r²SCAN in VASP.", "check_against_measurements": {"summary": "This method failed its check, against 20 barriers for holes by photoemission on MoS₂ and WS₂ of one or more layers. A change of insulator was 1.31 eV off (root mean square), where 0.5 was allowed and predicting no change gives 1.28. The values were 1.0 eV off, and the worst, one each of TiO₂ and ZnO, 2.5 eV. Three changes of channel on silica were 0.95 eV off, against 0.57. Six conduction edges by internal photoemission were from 0.4 eV too low to 1.4 eV too high. These figures are from before hydrogen was tethered to the anions in the melt. The channel's gap, which the barrier for electrons subtracts, is unchecked, as are the density, the permittivity and the bonds.", "properties": {}}, "caveats": ["The barriers rest on the dipoles of the film's faces, which the potential and the assumed amount of hydrogen set, and the standard errors leave that out. The potential feels no long-range field, and nothing keeps a film unpolarised. So a stack's barriers are for the film's middle, between faces whose own can differ by 2 eV. An insulator that is grown on a sheet may meet it quite differently, and its screening of the sheet's gap isn't included.", "A stack has a gap if r²SCAN gives it over 0.3 eV at its one k-point. The others are averaged in, and the mean is unsound if they are the majority.", "By our own rule, a cell is partly crystallised if its cations' strongest Bragg peak is over half a perfect crystal's. Glassy ones have 0.15 to 0.4 of it, and some lie between.", "The hybrid's gaps of these glasses can miss those of real films by about 2 eV either way. Silica's is 9.9 eV against a measured 8.9 (Afanas'ev and Stesmans, 2000).", "The quick quench leaves defects in some films, such as molecules of water, or silicon with under four anions."], "percent_of_stacks_with_a_gap": 87.5, "channel_gap_ev": 1.763, "values": {"electron_barrier_ev": 0.297, "hole_barrier_ev": 3.999, "insulator_gap_ev": 6.059, "density_g_cm3": 3.057, "optical_permittivity": 3.242}, "standard_errors_of_sampling": {"electron_barrier_ev": 0.178, "hole_barrier_ev": 0.136, "insulator_gap_ev": 0.137, "density_g_cm3": 0.049, "optical_permittivity": 0.057}, "standard_deviation_between_stacks_ev": 0.489, "with_the_glass_edges_from": {"r2scan": {"electron_barrier_ev": -0.796, "hole_barrier_ev": 2.553}, "hse06": {"electron_barrier_ev": -0.238, "hole_barrier_ev": 3.348}, "dielectric_dependent_pbe0_at_rest": {"electron_barrier_ev": 0.351, "hole_barrier_ev": 4.119}}, "partly_crystallised_but_counted_with_the_rest": {"stacks": "0 of 16", "cells_of_the_glass": "0 of 6"}, "estimate_for_four_sheets": {"how": "No such stack was calculated. Four free sheets' edges are placed by the potentials at their outermost sheet's atoms, in the monolayer's line-up. They are from a 6×6 k-mesh, which can widen the gap by about 0.1 eV.", "electron_barrier_ev": 0.413, "hole_barrier_ev": 4.056, "channel_gap_ev": 1.59}, "definitions": "The barrier for holes is the channel's valence edge less the insulator's, and that for electrons is the insulator's conduction edge less the channel's. By our own rule, the glass's valence edge passes over one filled level for every 20 anions, which in oxides usually puts it 0.2 to 0.7 eV under the highest, and with nitrogen can put it further. Its conduction edge passes over up to as many empty levels that are spread over fewer than ten atoms.", "run_times": ["r²SCAN and HSE06 on the channel in our DFT code, 2 runs (3 to 12 atoms): 24 to 45 s each on 16 vCPUs (AMD EPYC, Intel Xeon).", "melt, quench and vibrations of the glass with PET-MAD, 6 runs (114 atoms): 2,612 to 3,048 s each on 4 vCPUs (AMD EPYC).", "r²SCAN relaxation of the glass in our DFT code, 6 runs (114 atoms): 104 to 600 s each on 16 vCPUs (AMD EPYC, Intel Xeon).", "levels of the glass in our DFT code, once with HSE06 and twice with dielectric-dependent PBE0, 6 runs (114 atoms): 201 to 953 s each on 16 vCPUs (AMD EPYC).", "melt and quench of the film with PET-MAD, 16 runs (150 atoms): 995 to 2,243 s each on 4 vCPUs (AMD EPYC, Intel Xeon).", "relaxation of the sheet on the film with PET-MAD and D3, 16 runs (186 atoms): 412 to 1,109 s each on 4 vCPUs (AMD EPYC).", "r²SCAN+rVV10 relaxation of the stack in our DFT code, 16 runs (186 atoms): 77 to 430 s each on 16 vCPUs (AMD EPYC, Intel Xeon)."]}